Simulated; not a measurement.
{"formula": "HgSnS", "space_group": "P2_1/m", "property": "surface energy and work function", "of": {"face": "(1 0 -1)", "termination": "Sn, with S at 0.24 Å beneath it as cut"}, "method": {"name": "r²SCAN+rVV10 on a slab", "program": "dft", "known_error": "In our r²SCAN tests, work functions were 0.2 eV too low on average and up to 0.7 (37 faces of 16 crystals), and five elements' mean surface energies within 21% of measurement; compounds' are untested."}, "notes": ["The surface stress is rough: in our test on one face of a metal, it went from 0.8 to 1.9 N/m with the mesh and the thickness.", "The cut breaks 6.7 Hg–Sn (3.21 Å) bonds per nm², for the two new faces together.", "The slab is bare and stoichiometric. A learned potential (PET-OMat) chose its cut and starting positions, from which r²SCAN+rVV10 relaxed it. A reconstruction may have been missed, and no other thickness was tried.", "The values leave out spin–orbit coupling."], "caution": "Some of these results are doubtful; see the notes after them.", "values": {"surface_energy_J_per_m2": 0.23, "work_function_eV": null, "tensile_surface_stress_averaged_over_directions_N_per_m": 0.0, "outer_atoms_move_out_from_slab_middle_A": {"Sn": 0.09}}, "structure": {"cell": {"a": 6.29, "b": 3.923, "c": 7.184, "beta": 112.18}, "sites": [["Hg", "2e", 0.072, 0.25, 0.3725], ["Sn", "2e", 0.2454, 0.25, 0.005], ["S", "2e", 0.5005, 0.25, 0.7837]], "relaxed_in": "r²SCAN+rVV10", "starting_structure": "a calculated one from the Alexandria database", "slab": {"atoms": 18, "thickness_A": 16.6, "surface_cell": {"a": 3.92, "b": 7.55, "gamma": 90.0}}}, "ground_state": {"method": "r²SCAN+rVV10", "program": "dft", "energy_above_hull_meV_per_atom": 92, "magnetic_order": "none"}, "notes_on_the_results": {"notes": ["The crystal has next to no gap, but the slab has one of 0.42 eV, and its Fermi level is taken at the middle of that. So its levels are unreliable, and aren't given as values.", "The atoms of so soft a crystal can stay where the learned potential left them, with forces under the limit, so the outer atoms' moves are unsure.", "The remaining notes are on the crystal's structure and ground state.", "The ground state's bands, in r²SCAN+rVV10, touch or overlap only slightly, and that functional can close a real gap."]}, "run_times": {"this_property": ["The learned potential PET-OMat, first guess at the structure, which DFT may not use (6 atoms): 6 s on 4 vCPUs (Intel Xeon).", "The learned potential PET-OMat, screening and relaxations of candidate slabs, 3 runs (at most 128 atoms): from 30 s (1 face) to 97 s (12 faces) on 16 vCPUs, summing to 2.7 min.", "r²SCAN+rVV10 relaxation in a fixed cell, 5 runs (cell with vacuum): from 26 s (12 atoms, 60 k-points, 7 steps) to 98 s (36 atoms, 30 k-points, 6 steps) on 16 vCPUs (AMD EPYC), summing to 3.9 min.", "r²SCAN+rVV10 single point, 9 runs: from 15 s (6 atoms, 1,344 k-points) to 97 s (36 atoms, 56 k-points, cell with vacuum) on 16 vCPUs (AMD EPYC), summing to 4.9 min.", "r²SCAN+rVV10 single point with band energies, 5 runs (cell with vacuum): from 20 s (12 atoms, 126 k-points, bands at 26 k-points) to 1.9 min (36 atoms, 56 k-points, bands at 21 k-points) on 16 vCPUs (AMD EPYC), summing to 4.2 min.", "Together these used 4.2 vCPU-hours.", "These runs were for 5 cuts of its faces together."]}}